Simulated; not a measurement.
{"formula": "Cs2CaCl3F", "space_group": "Immm", "property": "orbital make-up of the electronic states", "method": {"name": "r²SCAN+rVV10, with Löwdin's projections of the states", "program": "our DFT code", "known_error": "In our tests on 61 crystals, our DFT code and VASP agreed within 0.05 eV on a centre and 1 point on a share nine times in ten, but another choice of orbitals often changes a share by 10 to 60% of itself, and typically moves a centre by 0.1 eV, or by 0.3 for an early metal's d and 0.7 for a metal's p."}, "notes": ["Our DFT code projects the states on free atoms' orbitals, made orthogonal by Löwdin's method, and our own script averages over energy, so counts and shares are approximate.", "A shell's centre is the mean energy of the middle 80% of its filled states, over all its element's atoms, and its marks are the means around their 10% and 90% points. Its count includes its share of the bonds, so a formally empty shell has one too.", "What a shell has below the lowest energy that is counted, as in the 2s bands of N, O and F, is left out, so its count can be short.", "Energies are from the valence-band top, and states are counted down to −12 eV, or −17 for Cs 5p. A shell may have gaps between its marks, so its centre is a mean and needn't be a level. Weight in a distant band can pull a mark far out, and the centre too.", "The shares of the highest filled and the lowest empty state are means over any states that are degenerate with them. Those within 0.3 eV can differ, since a flatter band nearby can outweigh that state.", "The empty d shell of Ca is projected on for the shares, and not for the counts.", "The empty d shell of Cs isn't projected on, so the other atoms' shares take in part of that weight.", "The d shell of Ca is wide enough to take in part of the neighbours' states, so its weight in the filled states can be too high.", "These states are calculated without spin–orbit coupling, which would split Cs 5p.", "The remaining notes are on the crystal's structure and ground state.", "The gap of a halide in r²SCAN+rVV10 is typically 25 to 35% too narrow, by our tests."], "caution": "Some of these results are doubtful; see the notes after them.", "structure": {"cell": {"a": 4.43, "b": 5.454, "c": 17.695}, "sites": [["Cs", "4i", 0, 0, 0.3515], ["Ca", "2a", 0, 0, 0], ["Cl", "2d", 0.5, 0, 0.5], ["Cl", "4i", 0, 0, 0.1567], ["F", "2b", 0, 0.5, 0.5]], "relaxed_in": "r²SCAN+rVV10", "starting_structure": "a calculated one from the Alexandria database"}, "values": {"filled_shells": {"Cs 5p": {"electrons_per_atom": 6.0, "centre_eV": -5.69, "lower_mark_eV": -5.9, "upper_mark_eV": -5.4}, "Cl 3p": {"electrons_per_atom": 5.8, "centre_eV": -0.59, "lower_mark_eV": -1.5, "upper_mark_eV": -0.2}, "F 2p": {"electrons_per_atom": 5.8, "centre_eV": -1.69, "lower_mark_eV": -2.3, "upper_mark_eV": -1.0}}, "shares_within_0.3_eV_of_the_valence_band_top_percent": {"Cl 3p": 94, "F 2p": 2, "Ca 3d": 1, "the rest": 3}, "shares_within_0.3_eV_of_the_conduction_band_bottom_percent": {"Ca 3d": 1, "Cl 3p": 1, "the rest": 97}, "shares_of_the_highest_filled_state_percent": {"Cl 3p": 97, "F 2p": 1, "the rest": 1}, "shares_of_the_lowest_empty_state_percent": {"Ca 3d": 1, "the rest": 99}}, "ground_state": {"method": "r²SCAN+rVV10", "program": "our DFT code", "energy_above_hull_meV_per_atom": 42, "magnetic_order": "none"}, "notes_on_the_results": {"notes": ["The highest energy at which Cs 5p holds most of the states is −5.46 eV, and the next band begins 2.80 eV above that.", "The rest of the states lies in shells that aren't named, such as most elements' outer s, or in no orbital, as between the atoms. At the conduction-band bottom it is so large that the named shells are a poor description. Most metals' empty p shells aren't projected on, so their neighbours' counts and shares take in part of that weight."]}, "run_times": {"this_property": ["Our DFT code, r²SCAN+rVV10 single point with density of states, 2 runs (7 atoms, 6×6×6 k-mesh, 13×13×13 k-mesh for the density of states): 31 to 37 s each on 16 vCPUs (Intel Xeon).", "Of these, the runs added for the analysis of the shells (methods run: r²SCAN+rVV10) used 9.9 vCPU-minutes.", "Of these, the runs added for the analysis of the band edges (methods run: r²SCAN+rVV10) used 8.3 vCPU-minutes.", "A calculation may also rest on runs that weren't added for it."]}}